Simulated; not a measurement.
{"formula": "SrCaY2", "space_group": "P4mm", "property": "optical response and colour of a metal", "method": {"name": "r²SCAN", "program": "dft", "known_error": "In our tests on 21 metals, its reflectance near 633 nm missed the measured one by 4 percentage points in the median, but by 19 to 28 in copper, TiN and AuAl₂, and in an earlier test by 38 in VN."}, "notes": ["The spectrum is that of independent particles, without local fields or spin–orbit coupling. The free electrons' damping isn't calculated, but taken as 0.1 eV. The transitions between bands are smeared by 0.1 eV, and their lifetimes, which would smooth peaks and dips, are left out.", "A reflectance is a flat surface's at normal incidence, and the colour is that of its mirror reflection in daylight. They and ε are means over polarisations. The film is free-standing and has that mean ε, and the sunlight is AM1.5G. The sphere is far smaller than the wavelength, and a value for a range is a mean over photon energy.", "These are the figures of the magnetic order that is given, and can change much with that order. The plasma energy and colour can be far off if the moments are false.", "The lowest plasmon is taken as the first energy at which ε₁ rises through zero with an ε₂ under 2, or under 5 if that zero is sharp. The strongest peak of energy loss can lie far higher. Over 8 eV ε₁ often grazes zero, so the plasmon can be many eV wide, and another zero could have counted. Its energy hasn't been tested against measurement.", "The remaining notes are on the crystal's structure and ground state.", "r²SCAN can give a metal moments that are too large, or that the real one lacks, and can choose the wrong order."], "values": {"unscreened_plasma_energy_of_free_electrons_eV": 1.57, "least_unscreened_plasma_energy_over_polarisations_eV": 0.89, "polarisation_of_plasmon_and_onset": "across c", "lowest_plasmon_eV": 9.69, "interband_onset_eV": null, "reflectance_percent": {"450 nm": 54, "550 nm": 58, "633 nm": 62, "650 nm": 63}, "permittivity_at_633_nm": {"ε1": -8.1, "ε2": 12}, "interband_ε2": {"0.5 eV": 54, "0.75 eV": 42, "1 eV": 35, "1.25 eV": 28, "1.5 eV": 21, "2 eV": 11, "3 eV": 4.1, "5 eV": 3.0}, "plasmonic_quality_−ε1/ε2_at_633_nm": 0.69, "colour_CIELAB": {"L*": 81, "a*": 1, "b*": 4, "C*": 4}, "sunlight_absorbed_by_an_opaque_piece_percent": 40, "daylight_through_a_10_nm_film_percent": 41, "width_of_hyperbolic_range_eV": 0.0, "absorption_of_a_small_sphere_in_water_um2_per_um3": {"400 to 700 nm": 38, "700 to 1350 nm": 6.1}, "mean_interband_ε2_from_800_to_2500_nm": 34}, "structure": {"cell": {"a": 3.858, "c": 10.893}, "sites": [["Sr", "1a", 0, 0, 0], ["Ca", "1b", 0.5, 0.5, 0.2961], ["Y", "1a", 0, 0, 0.5306], ["Y", "1b", 0.5, 0.5, 0.7305]], "relaxed_in": "r²SCAN", "starting_structure": "a calculated one from the Alexandria database"}, "ground_state": {"method": "r²SCAN", "program": "dft", "energy_above_hull_meV_per_atom": 104, "magnetic_order": "ferromagnetic"}, "notes_on_the_results": {"notes": ["The free electrons' plasma energy is 1.57 eV (1.8 across c and 0.9 along c). The plasmon is given for light polarised across c, where the crystal conducts best. That polarisation's ε₁ first rises through zero at 0.18 eV, but with an ε₂ of 82 that is too damped to count as a plasmon. The lowest zero that is sharp, or has little loss, is the plasmon at 9.69 eV. By axis, the lowest plasmons are: none under 8 eV (a zero at 0.18 eV is too damped) across c and 5.44 eV along c.", "Up to 8 eV, the mean ε₂ of the transitions between bands has local peaks of 55 at 0.5 eV, 3.0 at 5.0 eV and 3.5 at 6.4 eV. For light polarised across c, the ε₂ of the transitions between bands is already over 1 at 0.3 eV, the lowest energy that is looked at, so no onset is given. A clear window, in which it stays under 1 just above the plasmon, is looked for only where the plasmon lies under 5 eV.", "At 633 nm, depending on the polarisation, it reflects 62% across c and 64% along c, a contrast of 3 points by the unrounded values.", "Between 0.5 and 5 eV, a small sphere of it in water absorbs with its most prominent peak at 3.83 eV, where its cross-section for each volume is 108 μm² per μm³ and ε is −2.0 + 2.7i for the polarisation that absorbs most. The sphere's plasmon needs ε₁ near −3.5 and a small ε₂.", "From 4.60 eV to 5.08 eV, ε₁ is negative for one polarisation and positive for another, and that is the widest of several such stretches. But to count as hyperbolic it has to be larger in size than ε₂ in both, and no such range is 0.05 eV wide. Within that stretch it comes nearest at 4.89 eV, where ε is 0.23 + 2.8i across c and −0.29 + 3.4i along c."]}, "run_times": {"this_property": ["r²SCAN single point with independent-particle optics (4 atoms, 1,296 k-points, 324-point k-mesh for the optics, 85 bands, k·p interpolation between the k-points, spin-polarised): 3.1 min on 4 vCPUs (Intel Xeon)."]}}